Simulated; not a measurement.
{"formula": "TbCuS2", "space_group": "P2_1/c", "property": "dielectric response", "method": {"name": "r²SCAN perturbation theory, at 0 K", "program": "our DFT code", "known_error": "In our tests against measurements, in r²SCAN, electronic permittivities over 5, in transition metals' compounds, were typically 16% too high (12 crystals), and static ones under 20 in those compounds were 13% off (10, mostly measured at room temperature), but no tested crystal had 4f in the core without being an oxide."}, "notes": ["In our tests on crystals that have gaps under 1.5 eV and no Pb or Bi, the electronic permittivity was up to 40% off.", "Our six compounds of Cu had electronic permittivities 15 to 38% too high.", "The indices and the reflectance, at normal incidence, hold well below the gap and above the vibrations, and the polarisability is by Clausius and Mossotti's relation. A single permittivity is a mean over directions, and the single index and the reflectance follow from the mean electronic permittivity. The principal indices are listed lowest first, and the birefringence is their spread.", "Tensors have x along a and y in the plane of a and b, and a Born tensor is that of the atom at its site's listed position, with a row for each direction of the field. An element's sites are numbered in the structure's order.", "The listed frequencies are harmonic, at Γ and transverse, with each degenerate set given once. Stability away from Γ wasn't calculated.", "The remaining notes are on the crystal's structure and ground state.", "Tb is calculated as trivalent, with its 4f electrons held in the core, so their moment and levels are left out. Its PAW file is pslibrary's, regenerated with an added f projector that was set by agreement with VASP.", "r²SCAN puts Cu's and Ag's filled d levels too high, so such a compound's gap is typically 0.6 to 1.1 eV too narrow, and can close."], "caution": "Some of these results are doubtful; see the notes after them.", "values": {"static_permittivity": 18.0, "electronic_permittivity": 8.51, "ionic_permittivity": 9.52, "refractive_index": 2.92, "principal_refractive_indices": [2.836, 2.957, 2.959], "birefringence": 0.123, "reflectance_below_the_gap": 0.24, "electronic_polarisability_Å3_per_formula_unit": 12.7, "static_permittivity_tensor": [[16.4, 0, 1.3], [0, 18.7, 0], [1.3, 0, 19.0]], "electronic_permittivity_tensor": [[8.08, 0, -0.15], [0, 8.76, 0], [-0.15, 0, 8.71]], "born_charges_e": [{"site": "Tb", "mean": 4.19, "tensor": [[4.12, -0.22, 0], [-0.19, 4.52, -0.02], [0.06, 0.27, 3.93]]}, {"site": "Cu", "mean": 0.66, "tensor": [[0.4, 0, 0.05], [0.03, 0.63, 0.25], [0.04, 0.19, 0.95]]}, {"site": "S1", "mean": -2.46, "tensor": [[-2.32, 0.1, 0.15], [0.04, -2.73, 0.14], [0.02, 0.24, -2.34]]}, {"site": "S2", "mean": -2.39, "tensor": [[-2.21, 0.42, -0.2], [0.67, -2.42, -0.05], [-0.11, -0.15, -2.54]]}], "infrared_active_frequencies_cm-1": [72, 85, 85, 89, 97, 112, 116, 120, 154, 175, 191, 209, 227, 228, 231, 253, 259, 284, 298, 315, 322], "permittivity_that_each_adds": [0.03, 0.08, 0.45, 0.27, 0.03, 0.0, 1.1, 0.21, 0.24, 1.99, 2.35, 0.08, 1.08, 0.5, 0.88, 0.11, 0.0, 0.01, 0.05, 0.0, 0.05], "other_optical_frequencies_cm-1": [62, 74, 78, 86, 94, 99, 107, 111, 129, 133, 150, 160, 207, 217, 236, 247, 259, 259, 277, 288, 294, 302, 305, 311], "highest_polar_longitudinal_frequency_cm-1": 329}, "structure": {"cell": {"a": 6.382, "b": 7.006, "c": 6.731, "beta": 97.46}, "sites": [["Tb", "4e", 0.1932, 0.0492, 0.3019], ["Cu", "4e", 0.4174, 0.6574, 0.4459], ["S", "4e", 0.0762, 0.7266, 0.4975], ["S", "4e", 0.4108, 0.115, 0.7198]], "relaxed_in": "r²SCAN", "starting_structure": "a measured one from the Crystallography Open Database"}, "ground_state": {"method": "r²SCAN", "program": "our DFT code", "energy_above_hull_meV_per_atom": 0, "magnetic_order_without_4f_moments": "none"}, "notes_on_the_results": {"notes": ["The k-mesh may be coarse for the vibrations. It wasn't refined further, since a small error in their forces would change the static permittivity by under 4%.", "The least direct gap is only 1.49 eV in r²SCAN, whose gaps are usually too narrow, so the electronic permittivity and the figures that grow with it may be too large. In our tests r²SCAN's ε∞ was 7% above measurement in GaAs, but 29% in Cu₂O, whose band edge has d states.", "Of the 9.52 that the ions add to the mean permittivity, 2.35 comes from the vibration at 191 cm⁻¹ (kinetic energy 80% S and 15% Tb), 1.99 from that at 175 cm⁻¹ (75% S, 15% Cu and 10% Tb) and 1.10 from that at 116 cm⁻¹ (54% Cu, 34% Tb and 11% S). The lowest vibration that adds 0.1 or more is at 85 cm⁻¹ (61% Cu, 28% Tb and 11% S), and adds 0.45. The polar vibrations' mean frequency, weighted by what each adds and taken over inverse squares, is 155 cm⁻¹.", "The lowest optical vibration's kinetic energy is 91% Cu, and the highest one's 96% S.", "The structure's symmetry forbids piezoelectricity.", "The remaining notes are on the crystal's structure and ground state.", "Learned potentials relaxed some other structures of this formula and put them higher, and DFT didn't calculate them, so one may still be lower."]}, "run_times": {"this_property": ["Our DFT code, r²SCAN DFPT Γ-point phonons, permittivity and Born charges with their ground state (16 atoms, 90 k-points, 384-point k-mesh for the field's response in a reduced basis): 18 min on 16 vCPUs (AMD EPYC)."]}}